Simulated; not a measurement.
{"material": "PtSn with Co on 5 of 10 Pt sites and Al on 4 of 10 Sn sites", "family": "alloyed compounds of solder joints and wire bonds", "design": {"compound": "PtSn", "pad_additive": "Co", "pad_percent": 50, "solder_additive": "Al", "solder_percent": 40}, "formula": "Pt5Co5Sn6Al4", "started_from": "a measured structure of the plain compound (Durussel et al., Journal of Alloys and Compounds 215, 175, 1994; Crystallography Open Database 1539840)", "space_group_of_that_start": "P6_3/mmc", "method": "r²SCAN, at 0 K, with the cell and atoms relaxed and without spin–orbit coupling", "check_against_measurements": {"summary": "For plain compounds the change of volume passed its check against diffraction, where differences between two missed by 1.6 percentage points (root mean square, 106 crystals), or 2.1 for those of Fe and Co (19). So did an additive's effect on it in alloys without Fe or Co, missing by 0.8 in 10 series. The heat was compared with calorimetry on 52 crystals, and on 11 additions, whose effects it missed by 3.7 kJ for each mole of atoms, against a bar of 2.5, and the energy above rivals is unchecked.", "properties": {"change of volume": {"bar": "missed, with an error in an additive's effect of 1.01 percentage points in alloys with Fe or Co, the only ones that missed, against a bar of 1 and 1.7 for predicting no change", "least_change_taken_as_resolved": "2.2 percentage points"}, "heat of reaction": {"bar": "missed, with an error in a change of 11 kJ for each mole of atoms, against a bar of 8 and 27 for predicting no change", "least_change_taken_as_resolved": "11.1 kJ/mol of atoms"}}}, "warnings": "The compound is in the lowest of the ordered structures that were tried, which isn't always the one that is known, and it may form only when hot or under pressure. Most measured compounds of Cu, Ni, Fe and Co give out more heat than is calculated, so a positive heat needn't mean that one doesn't form. The rivals are the elements and a list of binary compounds, calculated in the same way, with no solid solutions or ternary compounds. Phonons aren't tested.", "volume_change_on_forming_from_the_solid_elements_percent": -4.64, "heat_of_formation_kJ_per_mole_of_atoms": -34.65, "energy_above_its_rivals_kJ_per_mole_of_atoms": 20.09, "rivals_lowest_mixture_by_shares_of_the_atoms": {"Co": 0.1, "CoAl": 0.3, "Pt2Sn3": 0.5, "PtAl": 0.1}, "largest_move_of_an_atom_on_relaxing_angstrom": 0.45, "largest_strain_of_the_cells_shape_percent": 4.1, "passes_the_test_of_stability": false, "test_of_stability": "On relaxing, no atom moves by over 0.6 Å and the cell's shape strains by at most 12%. The crystal also lies at most 5 kJ for each mole of atoms above its rivals, or, if the compound without additives already lies above its own rivals, at most 5 kJ more than that.", "volume_cubic_angstrom_per_atom": 17.099, "density_g_per_cm3": 10.15, "structure_before_relaxing": {"cell_angstrom": [[6.4559, 0.0, 0.0], [0.0, 6.7307, 0.0], [-0.6083, -3.3653, 7.7579]], "symbols": ["Co", "Co", "Sn", "Sn", "Co", "Pt", "Al", "Sn", "Co", "Pt", "Sn", "Al", "Pt", "Pt", "Al", "Al", "Co", "Pt", "Sn", "Sn"], "fractional_positions": [[0.8, 0.4, 0.8], [0.5, 0.5, 0.0], [0.45, 0.18333, 0.7], [0.15, 0.61667, 0.9], [0.6, 0.8, 0.6], [0.3, 0.9, 0.8], [0.25, 0.58333, 0.5], [0.95, 0.01667, 0.7], [0.0, 0.0, 0.0], [0.7, 0.1, 0.2], [0.65, 0.78333, 0.9], [0.35, 0.21667, 0.1], [0.4, 0.2, 0.4], [0.1, 0.3, 0.6], [0.05, 0.98333, 0.3], [0.75, 0.41667, 0.5], [0.2, 0.6, 0.2], [0.9, 0.7, 0.4], [0.85, 0.38333, 0.1], [0.55, 0.81667, 0.3]]}, "structure_after_relaxing": {"cell_angstrom": [[6.5215, 0.0692, -0.1778], [0.0724, 6.8174, 0.1273], [-0.8647, -3.2684, 7.6545]], "symbols": ["Co", "Co", "Sn", "Sn", "Co", "Pt", "Al", "Sn", "Co", "Pt", "Sn", "Al", "Pt", "Pt", "Al", "Al", "Co", "Pt", "Sn", "Sn"], "fractional_positions": [[0.76801, 0.41553, 0.80008], [0.50135, 0.49986, -0.00327], [0.43584, 0.18304, 0.68377], [0.13331, 0.61783, 0.90623], [0.59321, 0.78947, 0.59761], [0.29521, 0.89703, 0.79433], [0.27147, 0.57949, 0.51387], [0.92183, 0.03693, 0.71565], [0.03894, 0.02376, 0.03448], [0.73251, 0.11654, 0.22404], [0.6783, 0.80033, 0.91004], [0.38556, 0.20523, 0.07058], [0.35282, 0.20487, 0.36001], [0.04136, 0.30821, 0.56877], [0.05854, 0.93881, 0.30194], [0.69022, 0.43071, 0.49971], [0.24667, 0.56087, 0.20218], [0.92764, 0.68422, 0.41944], [0.87324, 0.38744, 0.09701], [0.55398, 0.81981, 0.30353]]}, "additives_sites": "One ordered arrangement, the lowest that the learned potential PET-MAD found on relaxing candidates. It also gave the starting volume.", "moments_from_a_parallel_start_bohr_magnetons": [1.02, 1.51, -0.01, -0.02, 0.57, 0.01, -0.01, -0.01, -0.95, 0.01, -0.01, -0.02, -0.02, 0.0, 0.01, -0.01, 1.3, -0.0, -0.01, -0.02], "run_times": ["search of arrangements with the learned potential PET-MAD (20 atoms): 128 s on 16 vCPUs (AMD EPYC).", "r²SCAN relaxation of the cell (20 atoms): 5,046 s on 16 vCPUs (Intel Xeon).", "r²SCAN relaxation of the cell, 5 runs (20 atoms): 1,708 to 5,516 s each on 60 vCPUs (AMD EPYC, Intel Xeon)."]}